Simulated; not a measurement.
{"series": "Ions by the loss of I from SiH2IX, in the gas", "what_changes": "the ligand X", "about": "These values are gathered from the members' own records, and the series may have further members that aren't given here. A pair of members is compared in the methods that have both. The methods disagree on it if two put it in opposite orders, each by more than any stated margin, and it's otherwise too close to tell if one is within that margin. Signs are counted likewise. A percentage is null where the mean size is within the margin. Agreement between methods doesn't show that they're right.", "quantities": [{"quantity": "the threshold at 0 K of dissociative attachment, with the electron on what is lost, in eV", "methods_and_checks": ["A threshold is the least energy that an electron has to bring for the parts at rest, with no barrier or resonance calculated, and a negative one means that the step gives out energy. Single points in PySCF, in a triple-zeta basis with diffuse functions (quadruple zeta for CCSD(T)), on ωB97X-D3(BJ) structures, with a shared spin–orbit shift and, unless the value is vertical, zero-point energy. A member may never have been made. Each ion has the lowest form that any start reached. Other isomers weren't searched for, and may lie lower. Thresholds of attachment aren't checked against measurements."], "members": [{"member": "e⁻ + SiH2FI → SiH2F + I⁻ (X = F)", "ωB97M-V": 0.34, "PBE0-D3(BJ)": 0.29, "r²SCAN-D4": 0.21, "B2GP-PLYP-D3(BJ)": 0.34, "CCSD(T)": 0.31}, {"member": "e⁻ + SiH2ClI → SiH2Cl + I⁻ (X = Cl)", "ωB97M-V": 0.21, "PBE0-D3(BJ)": 0.17, "r²SCAN-D4": 0.06, "B2GP-PLYP-D3(BJ)": 0.22, "CCSD(T)": 0.18}, {"member": "e⁻ + SiH2BrI → SiH2Br + I⁻ (X = Br)", "ωB97M-V": 0.17, "PBE0-D3(BJ)": 0.13, "r²SCAN-D4": 0.02, "B2GP-PLYP-D3(BJ)": 0.19, "CCSD(T)": 0.14}], "agreement": {"margin": 0.05, "all methods": {"on_each_member's_sign": {"agree": 2, "disagree": 0, "too_close_to_tell": 1}, "on_each_pair's_order": {"agree": 2, "disagree": 0, "too_close_to_tell": 1}}, "PBE0-D3(BJ) against ωB97M-V": {"on_each_member's_sign": {"agree": 3, "disagree": 0}, "on_each_pair's_order": {"agree": 2, "disagree": 0, "too_close_to_tell": 1}, "mean_difference": -0.0433, "mean_absolute_difference_as_percent_of_the_mean_size": 18.1, "mean_absolute_difference_in_changes_between_members_as_percent_of_their_mean_size": 5.9}, "r²SCAN-D4 against ωB97M-V": {"on_each_member's_sign": {"agree": 2, "disagree": 0, "too_close_to_tell": 1}, "on_each_pair's_order": {"agree": 2, "disagree": 0, "too_close_to_tell": 1}, "mean_difference": -0.143, "mean_absolute_difference_as_percent_of_the_mean_size": 59.7, "mean_absolute_difference_in_changes_between_members_as_percent_of_their_mean_size": 11.8}, "B2GP-PLYP-D3(BJ) against ωB97M-V": {"on_each_member's_sign": {"agree": 3, "disagree": 0}, "on_each_pair's_order": {"agree": 2, "disagree": 0, "too_close_to_tell": 1}, "mean_difference": 0.01, "mean_absolute_difference_as_percent_of_the_mean_size": 4.2, "mean_absolute_difference_in_changes_between_members_as_percent_of_their_mean_size": 11.8}, "CCSD(T) against ωB97M-V": {"on_each_member's_sign": {"agree": 3, "disagree": 0}, "on_each_pair's_order": {"agree": 2, "disagree": 0, "too_close_to_tell": 1}, "mean_difference": -0.03, "mean_absolute_difference_as_percent_of_the_mean_size": 12.5, "mean_absolute_difference_in_changes_between_members_as_percent_of_their_mean_size": 0.0}}}, {"quantity": "the threshold at 0 K of dissociative ionisation, in eV", "methods_and_checks": ["A threshold is the least energy that an electron has to bring for the parts at rest, with no barrier or resonance calculated, and a negative one means that the step gives out energy. Single points in PySCF, in a triple-zeta basis with diffuse functions (quadruple zeta for CCSD(T)), on ωB97X-D3(BJ) structures, with a shared spin–orbit shift and, unless the value is vertical, zero-point energy. A member may never have been made. Each ion has the lowest form that any start reached. Other isomers weren't searched for, and may lie lower. The check that follows covers only the members that are marked as within it. On 16 measured thresholds of dissociative ionisation (of halomethanes, three hydrides and three carbonyls), ωB97M-V is off by a mean of 0.25 eV (2.1%), which passes the limit of 3% that was set beforehand, as do its trends."], "members": [{"member": "e⁻ + SiH2FI → SiH2F⁺ + I + 2 e⁻ (X = F)", "ωB97M-V": 11.22, "PBE0-D3(BJ)": 11.46, "r²SCAN-D4": 11.48, "B2GP-PLYP-D3(BJ)": 11.28, "CCSD(T)": 11.29}, {"member": "e⁻ + SiH2ClI → SiH2Cl⁺ + I + 2 e⁻ (X = Cl)", "ωB97M-V": 10.89, "PBE0-D3(BJ)": 11.11, "r²SCAN-D4": 11.11, "B2GP-PLYP-D3(BJ)": 10.95, "CCSD(T)": 10.97}, {"member": "e⁻ + SiH2BrI → SiH2Br⁺ + I + 2 e⁻ (X = Br)", "ωB97M-V": 10.78, "PBE0-D3(BJ)": 10.98, "r²SCAN-D4": 10.97, "B2GP-PLYP-D3(BJ)": 10.83, "CCSD(T)": 10.84}], "agreement": {"margin": 0.05, "all methods": {"on_each_member's_sign": {"agree": 3, "disagree": 0}, "on_each_pair's_order": {"agree": 3, "disagree": 0}}, "PBE0-D3(BJ) against ωB97M-V": {"on_each_member's_sign": {"agree": 3, "disagree": 0}, "on_each_pair's_order": {"agree": 3, "disagree": 0}, "mean_difference": 0.22, "mean_absolute_difference_as_percent_of_the_mean_size": 2.0, "mean_absolute_difference_in_changes_between_members_as_percent_of_their_mean_size": 9.1}, "r²SCAN-D4 against ωB97M-V": {"on_each_member's_sign": {"agree": 3, "disagree": 0}, "on_each_pair's_order": {"agree": 3, "disagree": 0}, "mean_difference": 0.223, "mean_absolute_difference_as_percent_of_the_mean_size": 2.0, "mean_absolute_difference_in_changes_between_members_as_percent_of_their_mean_size": 15.9}, "B2GP-PLYP-D3(BJ) against ωB97M-V": {"on_each_member's_sign": {"agree": 3, "disagree": 0}, "on_each_pair's_order": {"agree": 3, "disagree": 0}, "mean_difference": 0.0567, "mean_absolute_difference_as_percent_of_the_mean_size": 0.5, "mean_absolute_difference_in_changes_between_members_as_percent_of_their_mean_size": 2.3}, "CCSD(T) against ωB97M-V": {"on_each_member's_sign": {"agree": 3, "disagree": 0}, "on_each_pair's_order": {"agree": 3, "disagree": 0}, "mean_difference": 0.07, "mean_absolute_difference_as_percent_of_the_mean_size": 0.6, "mean_absolute_difference_in_changes_between_members_as_percent_of_their_mean_size": 4.5}}}, {"quantity": "the threshold at 0 K of dissociative attachment, with the electron on what remains, in eV", "methods_and_checks": ["A threshold is the least energy that an electron has to bring for the parts at rest, with no barrier or resonance calculated, and a negative one means that the step gives out energy. Single points in PySCF, in a triple-zeta basis with diffuse functions (quadruple zeta for CCSD(T)), on ωB97X-D3(BJ) structures, with a shared spin–orbit shift and, unless the value is vertical, zero-point energy. A member may never have been made. Each ion has the lowest form that any start reached. Other isomers weren't searched for, and may lie lower. Thresholds of attachment aren't checked against measurements."], "members": [{"member": "e⁻ + SiH2FI → SiH2F⁻ + I (X = F)", "ωB97M-V": 1.72, "PBE0-D3(BJ)": 1.88, "r²SCAN-D4": 1.9, "B2GP-PLYP-D3(BJ)": 1.92, "CCSD(T)": 1.79}, {"member": "e⁻ + SiH2ClI → SiH2Cl⁻ + I (X = Cl)", "ωB97M-V": 1.21, "PBE0-D3(BJ)": 1.38, "r²SCAN-D4": 1.38, "B2GP-PLYP-D3(BJ)": 1.4, "CCSD(T)": 1.27}, {"member": "e⁻ + SiH2BrI → SiH2Br⁻ + I (X = Br)", "ωB97M-V": 1.03, "PBE0-D3(BJ)": 1.2, "r²SCAN-D4": 1.2, "B2GP-PLYP-D3(BJ)": 1.21, "CCSD(T)": 1.07}], "agreement": {"margin": 0.05, "all methods": {"on_each_member's_sign": {"agree": 3, "disagree": 0}, "on_each_pair's_order": {"agree": 3, "disagree": 0}}, "PBE0-D3(BJ) against ωB97M-V": {"on_each_member's_sign": {"agree": 3, "disagree": 0}, "on_each_pair's_order": {"agree": 3, "disagree": 0}, "mean_difference": 0.167, "mean_absolute_difference_as_percent_of_the_mean_size": 12.6, "mean_absolute_difference_in_changes_between_members_as_percent_of_their_mean_size": 1.4}, "r²SCAN-D4 against ωB97M-V": {"on_each_member's_sign": {"agree": 3, "disagree": 0}, "on_each_pair's_order": {"agree": 3, "disagree": 0}, "mean_difference": 0.173, "mean_absolute_difference_as_percent_of_the_mean_size": 13.1, "mean_absolute_difference_in_changes_between_members_as_percent_of_their_mean_size": 1.4}, "B2GP-PLYP-D3(BJ) against ωB97M-V": {"on_each_member's_sign": {"agree": 3, "disagree": 0}, "on_each_pair's_order": {"agree": 3, "disagree": 0}, "mean_difference": 0.19, "mean_absolute_difference_as_percent_of_the_mean_size": 14.4, "mean_absolute_difference_in_changes_between_members_as_percent_of_their_mean_size": 2.9}, "CCSD(T) against ωB97M-V": {"on_each_member's_sign": {"agree": 3, "disagree": 0}, "on_each_pair's_order": {"agree": 3, "disagree": 0}, "mean_difference": 0.0567, "mean_absolute_difference_as_percent_of_the_mean_size": 4.3, "mean_absolute_difference_in_changes_between_members_as_percent_of_their_mean_size": 4.3}}}]}